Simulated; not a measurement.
{"material": "Fm-3m LuS(100) on P6₃/mmc Ti₂AlN(0001)", "family": "joints between two conductors", "design": {"substrate": "Ti2AlN", "film": "LuS", "fit": 1}, "method": "One abrupt interface between two stoichiometric slabs in vacuum, at 0 K, with the film strained to the substrate. Indices are on the axes of each space group's standard setting. Each crystal was relaxed beforehand in r²SCAN+rVV10 in VASP. The learned potential PET-MAD ranked its faces and endings, and with D3 chose the arrangement, and but for magnetic metals and some other magnets set the film's thinning and inner displacements and each slab's far face, which DFT holds as they are. r²SCAN+rVV10 in our DFT code (PAW, 480 eV, dipole correction) relaxed up to 6 Å on each side of the interface, and the same atoms of each slab alone, for up to three pairs of endings. The values are those of the pair with the highest work of separation less the cost of its two cuts, which is the potential's less what the bare slabs gain in DFT.", "check_against_measurements": {"summary": "The works were compared with published values for 30 pairs. The 6 pairs of solid elements, whose values rest on estimated surface energies, were 0.27 J/m² off (root mean square), but the 24 of a metal on a carbide, nitride or boride, mostly measured as liquid drops and then raised by 28% (the median by which the solid metals' calculated surface energies exceed their liquids' measured surface tensions), were 1.3 J/m² too high on average, and their differences hardly beat predicting none (1.15 against 1.26 J/m²). The work functions of 41 faces, nearly all of elements, were 0.31 eV off, and 0.11 eV too low on average. Works between other compounds, and the distance, are unchecked. About a fifth of the library was added after this comparison: most of its magnets, ordered alloys and semimetals, every crystal of over 24 atoms, and those with Pr, Nd or a noble gas.", "properties": {"work of separation": {"bar": "missed, with an error in a change of 1.18 J/m², against a bar of 0.45 and 1.44 for predicting no change", "least_change_taken_as_resolved": "1.45 J/m²"}, "contact potential": {"bar": "missed, with an error in a change of 0.41 eV, against a bar of 0.30 and 0.82 for predicting no change", "least_change_taken_as_resolved": "0.45 eV"}}}, "known_limit": "Where our DFT code holds a lanthanide's 4f shell in the core, it uses pslibrary's PAW files with an added f projector. That projector was set by agreement with VASP, so a repeat in VASP isn't wholly independent.", "warnings": ["The 4f electrons of Lu are held in the core, as for a trivalent atom, by pslibrary's PAW files with an added f projector that was set by agreement with VASP.", "Nothing tests how far the two crystals would react in time, or whether this interface could be grown. Other faces, endings or oxygen contents can give very different values."], "substrate": {"formula": "Ti2AlN", "space_group": "P6_3/mmc", "lattice_lengths_A": [2.975, 2.975, 13.605], "face": "(0001)", "cells_in_the_ending": 1, "outer_planes_before_relaxing": "Ti, N at 1.2 Å, Ti at 2.3 Å", "on_the_relaxed_bare_face": "each element's outermost atom lies at a depth of 0.0 Å for Ti, 1.1 Å for N and 4.5 Å for Al", "bare_work_function_eV": 4.88}, "film": {"formula": "LuS", "space_group": "Fm-3m", "lattice_lengths_A": [5.339, 5.339, 5.339], "face": "(100)", "cells_in_the_ending": 1, "outer_planes_before_relaxing": "LuS, LuS at 2.7 Å", "on_the_relaxed_bare_face": "each element's outermost atom lies at a depth of 0.0 Å for S and 0.4 Å for Lu", "note": "The lattice lengths are the unstrained crystal's, and the bare levels the strained film's.", "bare_work_function_eV": 2.45}, "fit": "5 cells of LuS(100) on 9 of Ti₂AlN(0001), with [001] along [1-100], in 69.0 Å² and 122 atoms; the film is strained by +0.3% and −3.5% in the plane and +0.4% along its normal", "values": {"work_of_separation_J_per_m2": 2.38, "shortest_distance_across_A": 2.51, "contact_potential_eV": -2.43}, "standard_errors": {}, "definitions": {"work_of_separation_J_per_m2": "The energy to part the interface into two relaxed slabs, with the film still strained.", "shortest_distance_across_A": "The shortest distance between an atom of the substrate and one of the film.", "contact_potential_eV": "The film's work function less the substrate's, on the bare faces that join."}, "search": ["the learned potential PET-MAD, with D3's dispersion, relaxed 32 placings of 2 pairs of endings, and has a work of separation of 2.81 J/m² for this one", "Ti₂AlN ends, before relaxing and in one cell of its face, in Ti, N at 1.2 Å, Ti at 2.3 Å", "LuS ends, before relaxing and in one cell of its face, in LuS, LuS at 2.7 Å"], "other_endings": ["in the same DFT with Ti₂AlN ending in Al, Ti at 2.2 Å, which ranks 0.79 J/m² behind: contact potential −1.60 eV and work of separation 1.62 J/m², with a bare work function of 4.05 eV for Ti₂AlN and Lu–Al nearest across (its joined cell's furthest atom, of Lu, moved 0.76 Å)"], "bonding": "shortest distance across 2.51 Å (S–Ti, the film's atom first); contacts within 1.17 times their covalent radii and 0.7 Å of both atoms' shortest: S–Ti 13.0 per nm² at 2.51–2.64 Å, Lu–Ti 8.7 per nm² at 2.94–3.19 Å", "structure": {"cell_A": [[0.0, 5.153, 0.0], [-13.388, -2.577, 0.0], [0.0, 0.0, 38.4]], "symbols": "Al Ti N Ti Al Ti N Ti Al Ti N Ti Al Ti N Ti Al Ti N Ti Al Ti N Ti Al Ti N Ti Al Ti N Ti Al Ti N Ti Al Ti N Ti Al Ti N Ti Al Ti N Ti Al Ti N Ti Al Ti N Ti Al Ti N Ti Al Ti N Ti Al Ti N Ti Al Ti N Ti Lu S Lu S Lu S Lu S Lu S Lu S Lu S Lu S Lu S Lu S Lu S Lu S Lu S Lu S Lu S Lu S Lu S Lu S Lu S Lu S Lu S Lu S Lu S Lu S Lu S", "substrate_atoms": 72, "positions_from_the_learned_potential_A": [[-11.9, 1.71, 6.78], [-10.41, 0.86, 9.0], [-11.9, 0.0, 10.18], [-11.9, 1.72, 11.34], [-10.41, 0.86, 13.54], [-11.9, 1.72, 15.75], [-11.9, -0.01, 16.87], [-10.42, 0.84, 18.01], [-8.92, 1.71, 6.78], [-7.44, 0.86, 9.0], [-8.93, 0.0, 10.18], [-8.93, 1.72, 11.34], [-7.44, 0.86, 13.54], [-8.92, 1.7, 15.72], [-8.94, -0.02, 16.86], [-7.49, 0.86, 18.02], [-10.41, -0.86, 6.78], [-8.93, 3.43, 9.0], [-10.41, 2.58, 10.18], [-10.41, -0.86, 11.34], [-8.93, -1.72, 13.54], [-10.43, -0.87, 15.73], [-10.45, 2.57, 16.89], [-8.96, 3.38, 17.94], [-5.95, 1.71, 6.78], [-4.46, 0.86, 9.0], [-5.95, 0.0, 10.18], [-5.95, 1.72, 11.34], [-4.46, 0.86, 13.54], [-5.93, 1.74, 15.82], [-5.94, 0.03, 16.97], [-4.45, 0.92, 18.25], [-7.44, -0.86, 6.78], [-5.95, 3.43, 9.0], [-7.44, 2.58, 10.18], [-7.44, -0.86, 11.34], [-5.95, 3.44, 13.54], [-7.41, -0.86, 15.77], [-7.42, 2.58, 16.93], [-5.97, 3.5, 18.26], [-2.97, 1.71, 6.78], [-1.49, 0.86, 9.0], [-2.98, 0.0, 10.18], [-2.98, 1.72, 11.34], [-1.49, 0.86, 13.54], [-3.0, 1.71, 15.77], [-3.0, 0.0, 16.93], [-1.45, 0.8, 17.94], [-4.46, 4.29, 6.78], [-2.98, 3.43, 9.0], [-4.46, 2.58, 10.18], [-4.46, -0.86, 11.34], [-2.98, 3.44, 13.54], [-4.48, -0.84, 15.82], [-4.48, 2.6, 16.98], [-2.93, 3.44, 18.03], [-13.39, -0.86, 6.78], [-11.9, -1.72, 9.0], [-0.0, 0.0, 10.18], [-0.0, 1.72, 11.34], [-11.9, -1.72, 13.54], [-13.37, -0.87, 15.73], [-13.35, 2.57, 16.89], [-11.9, -1.64, 18.23], [-1.49, 4.29, 6.78], [-0.0, 3.43, 9.0], [-1.49, 2.58, 10.18], [-1.49, 4.29, 11.34], [-0.0, 3.44, 13.54], [-1.49, 4.28, 15.72], [-1.48, 2.55, 16.86], [-13.38, 0.84, 18.01], [-11.89, 1.3, 31.27], [-11.89, -1.27, 31.62], [-11.89, -1.27, 28.78], [-11.9, 1.3, 28.7], [-11.89, 1.3, 26.07], [-11.89, -1.27, 26.07], [-11.89, -1.26, 23.34], [-11.89, 1.32, 23.39], [-11.9, 1.28, 20.68], [-11.89, -1.33, 20.72], [-3.86, 3.88, 31.27], [-3.86, 1.3, 31.62], [-3.86, 1.3, 28.78], [-3.86, 3.88, 28.7], [-3.86, 3.88, 26.07], [-3.86, 1.3, 26.07], [-3.85, 1.3, 23.38], [-3.85, 3.88, 23.43], [-3.94, 3.87, 20.78], [-3.85, 1.28, 20.73], [-1.18, 1.3, 31.27], [-1.18, 3.88, 31.62], [-1.18, 3.88, 28.78], [-1.18, 1.3, 28.7], [-1.18, 1.3, 26.07], [-1.18, 3.88, 26.07], [-1.17, 3.89, 23.37], [-1.18, 1.3, 23.37], [-1.17, 1.63, 20.69], [-1.36, 4.22, 19.87], [-9.22, -1.27, 31.27], [-9.22, 1.3, 31.62], [-9.22, 1.3, 28.78], [-9.22, -1.27, 28.7], [-9.22, -1.27, 26.07], [-9.22, 1.3, 26.07], [-9.23, 1.31, 23.37], [-9.22, -1.28, 23.37], [-9.23, -0.94, 20.69], [-9.05, 1.64, 19.87], [-6.54, 1.3, 31.27], [-6.54, 3.88, 31.62], [-6.54, 3.88, 28.78], [-6.54, 1.3, 28.7], [-6.54, 1.3, 26.07], [-6.54, 3.88, 26.07], [-6.55, 3.87, 23.38], [-6.54, 1.3, 23.43], [-6.47, 1.27, 20.78], [-6.55, 3.84, 20.74]], "relaxed_positions_A": [[-11.9, 1.71, 6.78], [-10.41, 0.86, 9.0], [-11.9, 0.0, 10.18], [-11.9, 1.72, 11.34], [-10.41, 0.86, 13.54], [-11.9, 1.72, 15.78], [-11.9, -0.02, 16.93], [-10.41, 0.83, 18.06], [-8.92, 1.71, 6.78], [-7.44, 0.86, 9.0], [-8.93, 0.0, 10.18], [-8.93, 1.72, 11.34], [-7.44, 0.86, 13.54], [-8.92, 1.7, 15.75], [-8.94, -0.02, 16.89], [-7.5, 0.83, 18.11], [-10.41, -0.86, 6.78], [-8.93, 3.43, 9.0], [-10.41, 2.58, 10.18], [-10.41, -0.86, 11.34], [-8.93, -1.72, 13.54], [-10.43, -0.87, 15.77], [-10.44, 2.56, 16.93], [-8.95, 3.38, 18.0], [-5.95, 1.71, 6.78], [-4.46, 0.86, 9.0], [-5.95, 0.0, 10.18], [-5.95, 1.72, 11.34], [-4.46, 0.86, 13.54], [-5.94, 1.72, 15.84], [-5.94, 0.0, 17.03], [-4.44, 0.89, 18.24], [-7.44, -0.86, 6.78], [-5.95, 3.43, 9.0], [-7.44, 2.58, 10.18], [-7.44, -0.86, 11.34], [-5.95, 3.44, 13.54], [-7.41, -0.87, 15.79], [-7.43, 2.56, 16.96], [-5.97, 3.46, 18.24], [-2.97, 1.71, 6.78], [-1.49, 0.86, 9.0], [-2.98, 0.0, 10.18], [-2.98, 1.72, 11.34], [-1.49, 0.86, 13.54], [-3.0, 1.71, 15.79], [-2.99, -0.02, 16.96], [-1.46, 0.8, 18.0], [-4.46, 4.29, 6.78], [-2.98, 3.43, 9.0], [-4.46, 2.58, 10.18], [-4.46, -0.86, 11.34], [-2.98, 3.44, 13.54], [-4.48, -0.86, 15.84], [-4.47, 2.58, 17.03], [-2.92, 3.4, 18.11], [-13.39, -0.86, 6.78], [-11.9, -1.72, 9.0], [-0.0, 0.0, 10.18], [-0.0, 1.72, 11.34], [-11.9, -1.72, 13.54], [-13.37, -0.87, 15.76], [-13.37, 2.56, 16.93], [-11.9, -1.67, 18.21], [-1.49, 4.29, 6.78], [-0.0, 3.43, 9.0], [-1.49, 2.58, 10.18], [-1.49, 4.29, 11.34], [0.0, 3.44, 13.54], [-1.49, 4.28, 15.75], [-1.48, 2.55, 16.89], [-13.39, 0.83, 18.06], [-11.9, 1.5, 31.32], [-11.9, -1.08, 31.68], [-11.9, -1.08, 28.83], [-11.9, 1.5, 28.76], [-11.9, 1.5, 26.12], [-11.9, -1.08, 26.12], [-11.9, -1.03, 23.29], [-11.9, 1.55, 23.5], [-11.9, 1.5, 20.8], [-11.9, -1.1, 20.7], [-3.86, 4.08, 31.32], [-3.86, 1.5, 31.68], [-3.86, 1.5, 28.83], [-3.87, 4.08, 28.76], [-3.86, 4.08, 26.12], [-3.86, 1.5, 26.12], [-3.85, 1.56, 23.32], [-3.88, 4.13, 23.51], [-3.92, 4.16, 20.9], [-3.89, 1.57, 20.67], [-1.19, 1.5, 31.32], [-1.19, 4.08, 31.68], [-1.19, 4.08, 28.83], [-1.19, 1.5, 28.76], [-1.19, 1.5, 26.12], [-1.19, 4.08, 26.12], [-1.18, 4.09, 23.41], [-1.19, 1.5, 23.45], [-1.19, 1.79, 20.76], [-1.31, 4.33, 19.99], [-9.22, -1.08, 31.32], [-9.22, 1.5, 31.68], [-9.22, 1.5, 28.83], [-9.22, -1.08, 28.76], [-9.22, -1.08, 26.12], [-9.22, 1.5, 26.12], [-9.23, 1.51, 23.41], [-9.22, -1.07, 23.45], [-9.22, -0.78, 20.76], [-9.1, 1.76, 19.99], [-6.54, 1.5, 31.32], [-6.54, 4.08, 31.68], [-6.54, 4.08, 28.83], [-6.54, 1.5, 28.76], [-6.54, 1.5, 26.12], [-6.54, 4.08, 26.12], [-6.56, 4.14, 23.32], [-6.54, 1.56, 23.51], [-6.49, 1.59, 20.9], [-6.53, 4.14, 20.67]], "largest_force_eV_per_A": 0.071}, "run_times": ["structure search with the learned potential PET-MAD and D3 (122 atoms): 154 s on 16 vCPUs (AMD EPYC).", "r²SCAN+rVV10 relaxation of a slab in our DFT code, 3 runs (50 to 122 atoms): 420 to 2,442 s each on 16 vCPUs (AMD EPYC, Intel Xeon).", "r²SCAN+rVV10 single point of a slab in our DFT code, 3 runs (50 to 122 atoms): 104 to 1,365 s each on 16 vCPUs (AMD EPYC).", "r²SCAN+rVV10 relaxation of a slab in our DFT code, 2 runs (72 atoms): 72 to 95 s each on 16 vCPUs (AMD EPYC).", "r²SCAN+rVV10 single point of a slab in our DFT code, 2 runs (72 atoms): 76 to 122 s each on 16 vCPUs (AMD EPYC)."]}